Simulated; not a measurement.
{"formula": "SrNiPdIn5", "space_group": "Imm2", "property": "Bader charges", "method": {"name": "r²SCAN, with Bader's analysis of the density", "program": "our DFT code", "known_error": "In our tests on over 100 crystals, our DFT code's and VASP's mean charges of an element differed by 0.01 e in the median, and by about 0.3 e at most, in perchlorates, where our DFT code's match a calculation with all the electrons."}, "notes": ["Sites are numbered by element in the order of the structure's list, and are given only where an element's atoms differ by 0.05 e or more.", "A Bader charge is not an oxidation state: in a salt it's usually smaller, and in an alloy it also counts how the atoms share the space.", "Our own script averages the atoms' charges, and gives any maximum of the density on a bond between two like atoms of a non-metal or metalloid to those atoms.", "Electrons between the atoms, as in an electride, count as an atom's unless the density has a maximum there."], "structure": {"cell": {"a": 4.354, "b": 7.823, "c": 10.748}, "sites": [["Sr", "2a", 0, 0, 0], ["Ni", "2b", 0, 0.5, 0.2354], ["Pd", "2b", 0, 0.5, 0.76], ["In", "2b", 0, 0.5, 0.0031], ["In", "4d", 0, 0.1898, 0.6557], ["In", "4d", 0, 0.2039, 0.345]], "relaxed_in": "r²SCAN", "starting_structure": "a calculated one from the Open Quantum Materials Database"}, "values": {"mean_charges_e": {"Sr": 1.41, "Ni": -0.64, "Pd": -1.0, "In": 0.05}, "charges_of_unlike_sites_e": {"In1": 0.1, "In2": 0.04, "In3": 0.03}, "mean_basin_volumes_Å3": {"Sr": 21.2, "Ni": 18.1, "Pd": 23.7, "In": 24.0}}, "ground_state": {"method": "r²SCAN", "program": "our DFT code", "energy_above_hull_meV_per_atom": 33, "magnetic_order": "none"}, "run_times": {"this_property": ["Our DFT code, r²SCAN single point with Bader charges (8 atoms, 540 k-points): 51 s on 4 vCPUs (AMD EPYC)."]}}